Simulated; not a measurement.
{"formula": "LiGaO2", "space_group": "Pna2_1", "property": "Seebeck coefficient against doping and temperature", "of": {"carriers": "holes"}, "method": {"name": "Boltzmann equation at a constant relaxation time, on r²SCAN's bands with spin–orbit coupling", "program": "Our DFT code and BoltzTraP2 26.3.1", "known_error": "In our only tests with gaps over 1 eV in r²SCAN, on three oxides and TiCoSb, whose gaps reach 2.2 eV, it fell short of all 14 measured coefficients, typically by a third."}, "notes": ["BoltzTraP2 interpolated the bands from 118 k-points that symmetry leaves distinct, and misses further points near the edges by about 1 meV.", "Each mass is that of one parabolic band with as many holes and the same conductivity or Seebeck coefficient.", "The values without an axis are for grains of all orientations side by side.", "While one sign of carrier conducts, the coefficient depends on how the relaxation time changes with energy, and not on its length. The second set of values has scattering in proportion to the density of states, which in doped crystals missed measurements by more, nearly always falling short, and sometimes had the wrong sign.", "Doping only moves the Fermi level in the static crystal's bands, which is crude at 10²¹ per cm³. Phonon drag and polarons are left out, and whether the crystal can be so doped or so heated isn't calculated.", "The remaining notes are on the crystal's structure and ground state.", "The gap in r²SCAN is typically 20 to 30% too narrow, by our tests."], "caution": "Some of these results are doubtful; see the notes after them.", "structure": {"cell": {"a": 5.395, "b": 6.351, "c": 5.008}, "sites": [["Li", "4a", 0.0821, 0.1244, 0], ["Ga", "4a", 0.0827, 0.6261, -0.0043], ["O", "4a", 0.0699, 0.6133, 0.6259], ["O", "4a", 0.0912, 0.1375, 0.6052]], "relaxed_in": "r²SCAN", "starting_structure": "a measured one from the Crystallography Open Database"}, "values": {"net_doping_per_cm3": [1e+18, 1e+19, 1e+20, 1e+21], "seebeck_coefficient_microvolt_per_K": {"300 K": [607, 410, 226, 112], "600 K": [748, 550, 356, 184], "900 K": [816, 618, 420, 232]}, "seebeck_coefficient_with_scattering_by_density_of_states_microvolt_per_K": {"300 K": [524, 327, 142, 23], "600 K": [640, 442, 248, 85], "900 K": [716, 518, 321, 139]}, "seebeck_coefficient_by_axis_microvolt_per_K": {"a": {"300 K": [656, 459, 275, 142], "600 K": [791, 593, 397, 212], "900 K": [844, 646, 448, 254]}, "b": {"300 K": [643, 446, 261, 127], "600 K": [765, 567, 371, 187], "900 K": [820, 622, 425, 232]}, "c": {"300 K": [588, 391, 205, 91], "600 K": [724, 526, 332, 168], "900 K": [799, 600, 404, 219]}}, "conductivity_over_relaxation_time_1e18_per_ohm_m_s": {"300 K": [0.014, 0.14, 1.3, 9.8], "600 K": [0.0099, 0.099, 0.97, 8.4], "900 K": [0.0073, 0.073, 0.72, 6.6]}, "conductivity_over_relaxation_time_by_axis_1e18_per_ohm_m_s": {"a": {"300 K": [0.0066, 0.066, 0.67, 7.3], "600 K": [0.0068, 0.068, 0.68, 6.8], "900 K": [0.0059, 0.059, 0.59, 5.7]}, "b": {"300 K": [0.0071, 0.071, 0.71, 7.0], "600 K": [0.0062, 0.062, 0.62, 5.7], "900 K": [0.0048, 0.048, 0.48, 4.4]}, "c": {"300 K": [0.03, 0.29, 2.6, 15], "600 K": [0.017, 0.17, 1.6, 13], "900 K": [0.011, 0.11, 1.1, 9.7]}}, "fermi_level_below_the_valence_band_top_eV": {"300 K": [-0.12, -0.06, 0.01, 0.11], "600 K": [-0.31, -0.19, -0.07, 0.07], "900 K": [-0.54, -0.36, -0.18, 0.01]}, "conductivity_mass_in_electron_masses": {"300 K": [2.0, 2.0, 2.1, 2.9], "600 K": [2.9, 2.9, 2.9, 3.4], "900 K": [3.9, 3.9, 3.9, 4.3]}, "seebeck_mass_in_electron_masses": {"300 K": [2.4, 2.4, 2.6, 4.1], "600 K": [3.6, 3.6, 3.7, 4.2], "900 K": [4.0, 4.0, 4.1, 4.2]}, "highest_power_factor_over_relaxation_time_1e10_W_per_m_K2_s": {"300 K": 12, "600 K": 28, "900 K": 36}, "doping_at_that_power_factor_per_cm3": {"300 K": 1e+21, "600 K": 1e+21, "900 K": 1e+21}, "seebeck_coefficient_at_that_power_factor_microvolt_per_K": {"300 K": 112, "600 K": 184, "900 K": 232}, "gap_of_these_bands_eV": 3.97}, "ground_state": {"method": "r²SCAN", "program": "our DFT code", "energy_above_hull_meV_per_atom": 0, "magnetic_order": "none"}, "notes_on_the_results": {"notes": ["The bands have a gap of 3.97 eV, against a gap of 3.97 eV without spin–orbit coupling.", "Within 0.3 eV of their top, the valence bands have maxima at Γ (one valley), at Γ (one valley, 0.09 eV lower) and at Γ (one valley, 0.11 eV lower).", "The highest power factor is sought among the dopings of 10¹⁷ to 10²¹ per cm³ that give the coefficient the carriers' own sign, and leave the Fermi level within 0.5 eV of the gap. At 300, 600 and 900 K it is still rising at one of those limits.", "The remaining notes are on the crystal's structure and ground state.", "Only estimates put some other structures of this formula higher, so one may still be lower. They rest partly on a stored DFT result in ABINIT's r²SCAN, shifted by a fit to the scale of our DFT code's r²SCAN, and partly on a structure that a learned potential relaxed, and DFT didn't."]}, "run_times": {"this_property": ["Our DFT code, r²SCAN+SOC single point with band energies, 3 runs (16 atoms, 54 k-points): from 14 s (bands at 29 k-points) to 19 s (bands at 59 k-points) on 16 vCPUs (AMD EPYC), summing to 50 s.", "BoltzTraP2, band interpolation and Boltzmann transport (16 atoms, 24 bands, 118 irreducible k-points): 11 s on 4 vCPUs (AMD EPYC).", "BoltzTraP2, band interpolation and search for valleys (16 atoms, 24 bands, 118 irreducible k-points): 3 s on 4 vCPUs (AMD EPYC).", "Together these used 14 vCPU-minutes."]}}